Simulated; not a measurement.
{"material": "amorphous Si₉₂Ba₈ oxynitride with 66% N", "family": "silicate glasses and oxynitrides", "design": {"base": "Si", "second": "Ba", "second_percent": 8, "third": null, "third_percent": 0, "fourth": null, "fourth_percent": 0, "nitrogen": 66}, "nominal_atomic_percent": {"Ba": 3.27, "N": 38.99, "O": 20.09, "Si": 37.65}, "method": "One cell of this glass, which learned potentials quenched from the melt and DFT then relaxed. One cell's values scatter about the glass's. Springs kept the hot anions from pairing. So fast a quench leaves more disorder than a real glass has, and the composition may really crystallise or unmix. VASP then calculated the cells in r²SCAN+rVV10 at one k-point, without spin. A cell counts as relaxed if no force is over 0.15 eV/Å. A learned potential proposes how the ions follow a strain or a field, and directions in which it slides are pinned. That can leave one cell's modulus a fifth too high. The moduli are Voigt's averages, an upper bound. Neighbours are counted within 1.32 times the cation's usual distance to its three nearest anions, and their means are over the cations. The mean bond length averages each kind of bond's median. The formation energy is from the elements' crystals and molecules, whose runs had their own cutoff and k-meshes, with no correction. The electrons' responses are plain r²SCAN's. The spectrum is of independent electrons on a finer mesh, with the empty bands raised by HSE06's shift. Tauc's line is fitted where α is 30,000 to 200,000 per cm, and no gap is given where it ends well below the cells' lowest transitions. The index is at 633 nm, from ε∞ in a finite field, with that spectrum's dispersion.", "check_against_measurements": {"summary": "Against measurements on dense films and bulk glasses of oxides and oxynitrides, this method's mean error, and its root-mean-square error in a change, were: density 1% low and 5% (45 cases); Young's modulus 18% low and 21% (29 cases); index 1% high and 3% (34 cases); dielectric constant κ 3% low and 37% (76 cases); Tauc gap 13% low and 23% (31 cases, and 1 with no value). Over amorphous materials of all sorts, they were 1% high and 2% for 50 bond lengths, and 1% high and 13% for 53 coordination numbers. No formation energy or thermal conductivity was compared.", "properties": {"density": {"bar": "met", "least_change_taken_as_resolved": "12%"}, "Young's modulus": {"bar": "missed, with an error in a change of 21% (23% among films), against a bar of 11% and 64% for predicting no change", "least_change_taken_as_resolved": "26%"}, "refractive index": {"bar": "missed, with an error in a change of 4.1% among films, against a bar of 3.5% and 19% for predicting no change", "least_change_taken_as_resolved": "7%"}, "dielectric constant κ": {"bar": "missed, with an error in a change of 37% (45% among films), against a bar of 15% and 90% for predicting no change", "least_change_taken_as_resolved": "45%"}, "Tauc gap": {"bar": "missed, with an error in a change of 23%, against a bar of 9% and 39% for predicting no change", "least_change_taken_as_resolved": "26%"}, "mean bond length": {"bar": "missed, with an error in a change of 2.7% among films, against a bar of 2% and 22% for predicting no change", "least_change_taken_as_resolved": "4%"}, "mean coordination number": {"bar": "missed, with an error in a change of 13% (15% among films), against a bar of 10% and 69% for predicting no change", "least_change_taken_as_resolved": "17%"}}}, "atoms_in_the_cell": {"Ba": 3, "N": 38, "O": 20, "Si": 37}, "density_g_per_cm3": 3.246, "youngs_modulus_gpa": 173.585, "mean_coordination": 4.4, "mean_bond_length_angstrom": 1.922, "formation_energy_ev_per_atom": -1.685, "static_dielectric_constant": 8.384, "refractive_index": 1.893, "tauc_gap_ev": 4.779, "bulk_modulus_gpa": 117.218, "shear_modulus_gpa": 69.257, "electronic_dielectric_constant": 3.495, "hse06_gap_between_levels_at_gamma_ev": 4.506, "failures": [], "structure_from_the_learned_potential": {"cubic_cell_side_angstrom": 10.553, "positions_angstrom": {"Ba": [[0.787, 1.004, 0.746], [0.384, 2.949, 6.774], [1.181, 3.918, 2.848]], "N": [[4.871, 9.019, 6.221], [0.684, 1.109, 3.578], [7.312, 10.51, 6.653], [3.947, 4.684, 3.951], [9.22, 9.654, 2.658], [1.346, 5.247, 5.016], [4.57, 4.242, 9.27], [7.398, 8.111, 1.02], [7.648, 8.141, 6.142], [2.888, 7.074, 2.846], [2.464, 1.919, 5.592], [9.943, 7.903, 1.136], [7.833, 5.571, 5.163], [1.14, 5.79, 0.587], [6.298, 6.201, 10.413], [10.122, 6.922, 6.437], [6.338, 8.695, 8.678], [3.892, 5.513, 1.191], [7.676, 2.652, 6.323], [2.161, 8.031, 7.406], [1.863, 3.264, 9.754], [3.181, 9.932, 4.162], [6.032, 1.064, 1.638], [9.969, 6.818, 3.67], [0.503, 7.862, 9.211], [5.946, 9.391, 3.315], [6.016, 3.709, 0.996], [6.532, 3.476, 3.734], [7.971, 5.41, 2.177], [3.66, 2.023, 3.068], [3.235, 4.426, 6.815], [0.289, 5.329, 8.423], [5.668, 0.848, 4.636], [9.06, 6.004, 10.232], [5.009, 8.542, 0.655], [6.89, 1.929, 9.373], [9.15, 10.324, 10.399], [8.077, 1.003, 3.994]], "O": [[5.618, 6.827, 2.85], [8.053, 5.932, 7.789], [3.094, 9.671, 9.372], [2.633, 5.893, 9.055], [4.935, 2.96, 5.675], [2.422, 8.083, 0.501], [4.585, 6.703, 7.722], [1.153, 8.983, 2.687], [8.828, 3.644, 8.607], [9.287, 1.3, 8.123], [1.394, 8.024, 4.914], [0.812, 10.462, 8.76], [3.687, 2.058, 8.037], [3.6, 6.802, 5.432], [9.788, 10.017, 5.267], [8.156, 2.646, 1.425], [9.392, 9.275, 7.752], [3.989, 1.993, 0.182], [9.138, 3.965, 4.01], [3.343, 10.485, 1.361]], "Si": [[4.849, 9.86, 4.677], [10.249, 8.26, 2.717], [6.411, 9.036, 7.083], [4.227, 5.975, 2.85], [8.829, 9.21, 1.001], [2.33, 8.501, 3.689], [3.0, 5.276, 5.319], [4.298, 1.286, 1.615], [7.142, 1.172, 5.506], [3.588, 2.702, 6.543], [6.152, 7.932, 10.063], [3.869, 5.309, 8.149], [9.115, 5.203, 8.755], [4.805, 3.128, 4.046], [1.697, 9.051, 8.728], [9.674, 10.422, 8.834], [6.606, 0.463, 3.181], [7.698, 3.83, 5.028], [2.362, 1.033, 4.167], [2.567, 6.621, 1.169], [0.697, 6.955, 7.771], [3.5, 2.86, 9.459], [8.373, 6.653, 6.382], [7.236, 3.824, 2.175], [0.5, 6.688, 5.033], [8.679, 9.49, 6.327], [8.746, 5.616, 3.676], [9.696, 0.308, 3.833], [7.949, 2.31, 8.188], [10.5, 6.911, 10.518], [5.931, 8.253, 2.085], [5.187, 4.923, 0.161], [6.816, 2.199, 0.431], [1.486, 4.873, 9.644], [7.774, 6.347, 0.738], [3.543, 9.24, 0.32], [3.768, 7.768, 6.737]]}}, "structure_relaxed_by_dft": {"cubic_cell_side_angstrom": 10.562, "positions_angstrom": {"Ba": [[0.805, 0.985, 0.762], [0.34, 3.003, 6.676], [1.24, 3.912, 2.794]], "N": [[4.878, 9.018, 6.222], [0.681, 1.124, 3.592], [7.321, 10.513, 6.659], [3.953, 4.683, 3.952], [9.233, 9.677, 2.653], [1.347, 5.247, 4.996], [4.57, 4.239, 9.277], [7.404, 8.12, 1.008], [7.658, 8.142, 6.164], [2.903, 7.093, 2.843], [2.457, 1.933, 5.594], [9.954, 7.922, 1.135], [7.857, 5.567, 5.176], [1.144, 5.804, 0.593], [6.302, 6.211, 10.415], [10.134, 6.919, 6.44], [6.337, 8.709, 8.685], [3.901, 5.528, 1.192], [7.688, 2.654, 6.329], [2.17, 8.035, 7.413], [1.865, 3.274, 9.815], [3.183, 9.941, 4.176], [6.036, 1.064, 1.64], [9.974, 6.828, 3.667], [0.51, 7.867, 9.219], [5.947, 9.403, 3.311], [6.025, 3.72, 0.992], [6.526, 3.486, 3.74], [7.97, 5.42, 2.179], [3.667, 2.015, 3.07], [3.226, 4.432, 6.817], [0.29, 5.333, 8.435], [5.677, 0.846, 4.644], [9.072, 6.005, 10.248], [5.01, 8.542, 0.656], [6.893, 1.93, 9.383], [9.154, 10.344, 10.402], [8.081, 1.007, 4.008]], "O": [[5.63, 6.831, 2.859], [8.068, 5.917, 7.796], [3.102, 9.679, 9.384], [2.639, 5.891, 9.065], [4.927, 2.954, 5.689], [2.417, 8.101, 0.508], [4.59, 6.698, 7.723], [1.152, 8.998, 2.697], [8.857, 3.634, 8.63], [9.303, 1.301, 8.108], [1.395, 8.023, 4.92], [0.818, 10.471, 8.793], [3.666, 2.064, 8.053], [3.6, 6.806, 5.433], [9.791, 10.025, 5.269], [8.156, 2.654, 1.428], [9.419, 9.285, 7.755], [3.988, 1.991, 0.19], [9.134, 3.958, 3.994], [3.347, 10.488, 1.37]], "Si": [[4.856, 9.869, 4.683], [10.256, 8.274, 2.72], [6.413, 9.043, 7.088], [4.233, 5.983, 2.854], [8.84, 9.227, 0.997], [2.331, 8.511, 3.699], [3.0, 5.278, 5.316], [4.304, 1.282, 1.619], [7.148, 1.169, 5.518], [3.576, 2.709, 6.559], [6.16, 7.943, 10.07], [3.869, 5.305, 8.154], [9.129, 5.198, 8.774], [4.807, 3.121, 4.054], [1.704, 9.055, 8.735], [9.686, 10.437, 8.837], [6.614, 0.466, 3.184], [7.694, 3.829, 5.029], [2.363, 1.033, 4.18], [2.572, 6.633, 1.169], [0.692, 6.959, 7.78], [3.494, 2.864, 9.481], [8.384, 6.652, 6.396], [7.236, 3.835, 2.183], [0.496, 6.688, 5.03], [8.688, 9.493, 6.337], [8.751, 5.623, 3.677], [9.696, 0.317, 3.837], [7.961, 2.311, 8.203], [10.511, 6.924, 10.528], [5.937, 8.258, 2.086], [5.192, 4.931, 0.154], [6.816, 2.199, 0.433], [1.482, 4.882, 9.662], [7.779, 6.349, 0.736], [3.551, 9.249, 0.321], [3.773, 7.77, 6.743]]}}, "run_times": ["melt and quench on the learned potential PET-MAD-S 1.6 (with VASP's single points, to correct its pressure), 6 runs (98 to 102 atoms): 5,511 to 6,148 s each on 4 vCPUs (AMD EPYC).", "r²SCAN+rVV10 relaxation in VASP, 6 runs (98 to 102 atoms): 179 to 630 s each on 16 vCPUs (AMD EPYC, Intel Xeon).", "r²SCAN response to a field in VASP, 4 runs (98 to 102 atoms): 808 to 1,533 s each on 16 vCPUs (AMD EPYC, Intel Xeon).", "r²SCAN+rVV10 force constants in VASP, 4 runs (98 to 102 atoms): 393 to 874 s each on 16 vCPUs (AMD EPYC).", "r²SCAN+rVV10 elastic constants in VASP, with no result: 654 s on 16 vCPUs (Intel Xeon).", "HSE06 levels in VASP, 4 runs (98 to 102 atoms): 95 to 146 s each on 16 vCPUs (AMD EPYC, Intel Xeon).", "r²SCAN optical spectrum in VASP, 4 runs (98 to 102 atoms): 429 to 741 s each on 16 vCPUs (AMD EPYC, Intel Xeon).", "r²SCAN+rVV10 elastic constants in VASP, 5 runs (98 to 102 atoms): 693 to 1,028 s each on 16 vCPUs (AMD EPYC, Intel Xeon)."]}